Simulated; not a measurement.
{"formula": "PaVSiO6", "space_group": "P312", "property": "magnetic ordering temperature, exchange couplings and magnons", "method": {"name": "r²SCAN fit to collinear orders' energies, with a classical Monte Carlo", "program": "Our DFT code and UppASD 6.0.2", "known_error": "On insulators in our tests, it came within a quarter of the measured ordering temperature for 8 of 17, and was mostly too high."}, "notes": ["These values belong to the calculated collinear order, which may well not be the real one, and another order would have others.", "The couplings are from the energies of collinear orders, with the relaxed crystal held. 18 runs were made, in cells of up to 36 atoms. The k-meshes have 54 to 108 points.", "The model leaves out anisotropy, which can hold a collinear order against a small gain.", "The Curie–Weiss temperature is much rougher than an ordering temperature, and can have the wrong sign where couplings compete.", "A coupling's neighbours are the number of such pairs that an atom of its first site has, on average.", "With the same couplings, quantum spins S would have mean-field and Curie–Weiss temperatures (S + 1)/S times as large as these classical ones.", "The values leave out spin–orbit coupling.", "The remaining notes are on the crystal's structure and ground state.", "Few compounds of Pa have been made, so a missing competing phase is likelier than usual.", "r²SCAN can choose the wrong magnetic order, or give one to a crystal that really has none."], "caution": "Some of these results are doubtful; see the notes after them.", "values": {"neel_temperature_K": null, "mean_field_temperature_K": null, "curie_weiss_temperature_K": -32, "model_keeps_the_order": false, "magnon_bandwidth_meV": null, "mean_spins_with_what_they_induce_μB": {"V": 2.0}, "chief_couplings": [{"pair": "V–V", "distance_Å": 4.7, "neighbours": 2, "spins": "half opposed", "J_meV": -0.06}, {"pair": "V–V", "distance_Å": 4.93, "neighbours": 6, "spins": "67% opposed", "J_meV": -1.65}, {"pair": "V–V", "distance_Å": 6.81, "neighbours": 6, "spins": "17% opposed", "J_meV": 0.23}, {"pair": "V–V", "distance_Å": 6.81, "neighbours": 6, "spins": "83% opposed", "J_meV": 0.07}]}, "structure": {"cell": {"a": 4.931, "c": 4.697}, "sites": [["Pa", "1a", 0, 0, 0], ["V", "1d", "1/3", "2/3", 0.5], ["Si", "1f", "2/3", "1/3", 0.5], ["O", "6l", 0.371, 0.0293, 0.7164]], "relaxed_in": "r²SCAN", "starting_structure": "a calculated one from the Alexandria database"}, "ground_state": {"method": "r²SCAN", "program": "our DFT code", "energy_above_hull_meV_per_atom": 95, "magnetic_order": "antiferromagnetic"}, "repeats": [{"of": "a fit to the energies of spin orders", "report": ["Where the record gives no value, any figure that this repeat has for it isn't a value either.", "Exchange couplings from the energies of collinear orders, by VASP with r²SCAN, with the relaxed crystal held. 18 runs were made, in cells of up to 36 atoms, of which 2 are left out, for moments that changed their sizes or directions. The k-meshes have 24 to 75 points. Each moment's size is set against that in the ground state's own order, as the first code found it.", "They are fitted to E = −Σ J e·e over pairs of unit vectors, so a positive J favours parallel spins. There are 6 couplings, out to 9.4 Å, which take in those of longer bonds. Of those, 4 are too small to tell from none, and taken as none. The fit misses the energies by 45 meV per spin, over a range of 220. The spins are V 2.0 μB, by the orders' net moments.", "The chief couplings in meV, each with the first atom's number of such neighbours and how their spins lie: V–V −33.3 (6 at 4.93 Å, 67% opposed), +48.8 (6 at 8.54 Å, 33% opposed).", "All of one atom's couplings add up to: V +164 meV. In such a sum each counts as positive where it favours this order. In the model, parallel spins lie 36 meV per spin above this order, with the structure held. A ground state's lead needn't agree, since there parallel spins relax a structure of their own.", "Cooled in UppASD, the model ends in a spiral or canted state, 110 meV per spin below this order. That gain is 58.2% of the cooled state's energy. In that state the V–V pairs at 4.93 Å that are parallel in this order have a mean cosine of −0.49, and the V–V pairs at 8.54 Å that are opposed in this order have a mean cosine of +1.00.", "In a classical Monte Carlo (UppASD) the cooled state orders at 839 K, against 1520 K in mean field. Since that state isn't the ground state's order, neither figure counts as a value. In one direction its order has next to no stiffness, since its layers are hardly coupled or since couplings cancel, and a lone layer of such spins never quite orders. So the Monte Carlo's figure is only an estimate: the temperature at which the order spreads across the finite sample that was simulated, or across one of its layers. The real temperature would depend on the anisotropy, which is left out. The Curie–Weiss temperature is +360 K for these classical spins, and would be (S + 1)/S times that for quantum spins S with the same magnons.", "That fit is too poor for any of this to count as a value. Such a misfit comes from couplings of more than two spins, from orbitals that are filled differently in different orders, or from longer couplings than could be fitted.", "VASP's fit, in which another order lies lower and orders at 839 K, misses its own energies by over 6% of their range."], "run_times": {"this_calculation": ["UppASD, classical Heisenberg Monte Carlo temperature scan with the model's ground state (4 spins and 24 couplings per cell, supercells of some thousands of spins): 2.4 min on 16 vCPUs (AMD EPYC)."]}}], "notes_on_the_results": {"notes": ["They are fitted to E = −Σ J e·e over pairs of unit vectors, so a positive J favours parallel spins. There are 6 couplings, out to 9.4 Å, which take in those of longer bonds. Of the couplings, 2 are too small to tell from none, and taken as none. The fit misses the energies by 0.02 meV per spin, where those energies span 7.8 meV per spin.", "All of one atom's couplings add up to: V +3.96 meV. In such a sum each counts as positive where it favours this order. In the model, parallel spins lie 6.1 meV per spin above this order, with the structure held.", "Cooled in UppASD, the model ends in a spiral or canted state, 1.2 meV per spin below this order. That gain is 36.8% of the cooled state's energy. In that state the V–V pairs at 4.93 Å that are parallel in this order have a mean cosine of −0.52, and the V–V pairs at 4.93 Å that are opposed in this order have a mean cosine of −0.49.", "In a classical Monte Carlo (UppASD) the cooled state orders at 14 K, against 24 K in mean field. Since that state isn't the collinear order that was calculated, neither of its temperatures is given as a value.", "The remaining notes are on the crystal's structure and ground state.", "Without a U, the gap in r²SCAN of a compound with moments on an open d shell can be several times too narrow."]}, "run_times": {"this_property": ["Our DFT code, r²SCAN single point, 16 runs (spin-polarised): from 9 s (18 atoms, 96 k-points) to 3.5 min (36 atoms, 60 k-points) on 16 vCPUs, summing to 12 min.", "Our DFT code, r²SCAN single point, 2 runs (18 atoms, 108 k-points, spin-polarised): 42 to 49 s each on 4 vCPUs (Intel Xeon).", "UppASD, classical Heisenberg Monte Carlo temperature scan with the model's ground state (4 spins and 40 couplings per cell, supercells of some thousands of spins): 38 s on 16 vCPUs (Intel Xeon).", "Together these used 3.4 vCPU-hours."]}}